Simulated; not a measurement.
{"subject": "a clean grain boundary", "material": "Ru (hcp)", "boundary": "(10-12)[1-210] symmetric tilt boundary", "method": "Plane-wave PAW DFT in our DFT code, at 0 K, without vibrations or spin–orbit coupling. The cell is a periodic bicrystal of 32 atoms, with two equivalent boundaries about 13 Å apart. r²SCAN relaxed its atoms (to 0.01 eV/Å, from a shaken start in place of the program's test for saddles) and its third vector, with the other two held at r²SCAN's bulk lattice. The boundary's energy is the bicrystal's excess over the perfect crystal, on the same k-points in the plane. The work of separation is the energy to part one boundary into two faces in the same repeat, so it has no plastic work and no larger reconstruction. The faces are as the cut leaves them, and may keep part of the boundary. r²SCAN relaxed the faces on a coarser mesh, and their energy is on the bicrystal's. The values in PBEsol and RPBE are single points on r²SCAN's structures, scaled evenly to each method's own bulk volume. The bicrystal's mesh has 192 k-points, a Gaussian smearing of 0.15 eV is extrapolated to none, and the smooth cutoff's middle is 450 eV in r²SCAN, 450 eV in PBEsol and 450 eV in RPBE. The search for lower electronic states was on for these energies.", "search": "Potentials only proposed the structures. 2,447 trials, many with annealing, varied the grains' slide and the boundary's number of atoms, in repeats of up to 5 coincidence cells. Most ran on the learned potential NEP89, and the learned potential PET-MAD ranked the best. The first two searches, which were independent, ended on the same energy. r²SCAN relaxed 2 candidates, and this is the lowest that ended soundly, or the simplest within 0.003 J/m² plus 0.7% of it. The cut is the weakest that the potential found among 15 flat and wavy ones.", "lab_check": "This sort missed its lab check, of clean boundaries in metals. The median of three of our higher-energy boundaries stood for a polycrystal. The energies were measured hot, and ours are at 0 K. Works of separation are unchecked.", "our_tests": "These are of samples from all our crystals. Of 62 boundaries searched again, about three times as long and from other seeds, 4 fell by 3 to 5% in energy and no other by over 1%. In 30, grains 1.7 times as thick changed the energy by 1.3% on average (at most 6.5%), and the excess volume by 0.03 Å (10% of its mean). Relaxing 13 again, with no symmetry and the program's own tolerances and test for saddles, left 12 within 0.5%, while one grain of the other transformed. On six, VASP's r²SCAN was within 3% of our DFT code's in the work of separation, and in the energy within 4%, or 0.003 J/m² for a twin of 0.02.", "geometry": {"relation": "The upper grain is the lower one turned by 180° about the boundary's normal.", "disorientation_deg": 85, "lower_grain's_directions": {"x": "[1-210]", "y": "[10-1-1]"}, "r²SCAN_lattice_constants_A": [2.704, 2.704, 4.262], "in_series": ["symmetric tilt about [1-210], at 85° (the tilt angle, which is 0° on (0001))", "twins by 180° about the boundary's normal"]}, "boundary_energy_J_m2": {"r²SCAN": 0.97, "PBEsol": 1.016, "RPBE": 0.877}, "work_of_separation_J_m2": {"r²SCAN": 5.69, "PBEsol": 6.12, "RPBE": 4.8}, "agreement": "The methods agree on the sign of the boundary's energy, and span 14% of r²SCAN's value. The methods agree on the sign of the work of separation, and span 23% of r²SCAN's value.", "r²SCAN_form": {"about": "A bond joins atoms within 3.24 Å. An atom is disturbed if its nearest shells, of twelve or more atoms, lie, as a root mean square, over a tenth of the shortest bond from their places in either grain. A hole's radius is the distance from its middle to the nearest nucleus. Counts are for one boundary.", "excess_volume_A3_per_A2": 0.08, "repeat_in_coincidence_cells": 1, "repeat's_area_A2": 17.1, "the_boundary's_plane_is": "a mirror", "disturbed_atoms_per_nm2": 11.7, "net_bonds_missing_per_nm2": 0.0, "bonds_cut_in_separation_per_nm2": 58.4, "shortest_distances_A": {"bicrystal": {"Ru–Ru": 2.53}, "bulk": {"Ru–Ru": 2.64}}, "roomiest_hole's_radius_A": {"bicrystal": 1.89, "bulk": 1.89}}, "r²SCAN_sites": {"about": "The 5 most disturbed of the boundary's unlike sites, and then the bulk's.", "columns": ["element", "height_over_the_boundary_A", "in_each_repeat", "bonds", "shortest_bond_A", "mean_bond_A", "voronoi_volume_A3", "bader_charge_e"], "rows": [["Ru", 0.0, 1, 11, 2.53, 2.61, 12.9, -0.01], ["Ru", 0.0, 1, 13, 2.59, 2.79, 14.8, 0.01], ["Ru", 1.31, 2, 12, 2.62, 2.68, 13.6, -0.01], ["Ru", 1.95, 2, 12, 2.53, 2.69, 13.6, 0.0], ["Ru", 2.92, 2, 12, 2.6, 2.69, 13.6, -0.01], ["Ru", "bulk", null, 12, 2.64, 2.67, 13.5, 0.0]]}, "r²SCAN_structure": {"about": "The relaxed bicrystal, in Cartesian Å. One boundary lies at z = 12.69, and the other at about 0.", "cell": [[2.704, 0.0, 0.0], [0.0, 6.333, 0.0], [0.0, 0.0, 25.388]], "atoms": ["Ru 0.00 3.85 0.00", "Ru 0.00 1.26 0.00", "Ru 1.35 5.70 1.31", "Ru 1.35 2.97 1.95", "Ru 0.00 0.97 2.92", "Ru 0.00 4.72 3.44", "Ru 1.35 2.74 4.53", "Ru 1.35 0.14 5.03", "Ru 0.00 4.47 6.08", "Ru 0.00 1.87 6.62", "Ru 1.35 6.19 7.67", "Ru 1.35 3.60 8.16", "Ru 0.00 1.61 9.25", "Ru 0.00 5.36 9.77", "Ru 1.35 3.37 10.74", "Ru 1.35 0.63 11.38", "Ru 0.00 2.49 12.69", "Ru 0.00 5.08 12.69", "Ru 1.35 0.63 14.00", "Ru 1.35 3.37 14.65", "Ru 0.00 5.36 15.62", "Ru 0.00 1.61 16.14", "Ru 1.35 3.60 17.23", "Ru 1.35 6.19 17.72", "Ru 0.00 1.87 18.77", "Ru 0.00 4.47 19.31", "Ru 1.35 0.14 20.36", "Ru 1.35 2.74 20.86", "Ru 0.00 4.72 21.95", "Ru 0.00 0.97 22.47", "Ru 1.35 2.97 23.44", "Ru 1.35 5.70 24.08"]}, "run_times": ["search for the boundary's low forms, on the learned potential NEP89 (in LAMMPS) and the learned potential PET-MAD, 2 runs: 445 to 501 s each on 16 vCPUs (AMD EPYC).", "r²SCAN relaxation of the bulk, in our DFT code (2 atoms): 21 s on 16 vCPUs (AMD EPYC).", "r²SCAN relaxation of one form of the boundary, with single points of it and of the perfect crystal, in our DFT code, 2 runs (32 atoms): 107 to 123 s each on 8 vCPUs (AMD EPYC).", "search for the boundary's lowest vacancy and self-interstitial, on the search's potentials (128 atoms): 105 s on 16 vCPUs (AMD EPYC).", "r²SCAN relaxation of the boundary's supercell, in our DFT code, 2 runs (128 atoms): 30 to 96 s each on 16 vCPUs (AMD EPYC).", "search for the weakest cut, on the learned potential PET-MAD (32 atoms): 23 s on 16 vCPUs (Intel Xeon).", "r²SCAN relaxation and single point of the cleaved cell, in our DFT code (32 atoms): 214 s on 16 vCPUs (AMD EPYC).", "r²SCAN single points of the bicrystal and the perfect crystal, in our DFT code (32 atoms): 127 s on 16 vCPUs (AMD EPYC).", "PBEsol relaxation of the bulk, in our DFT code (2 atoms): 17 s on 16 vCPUs (AMD EPYC).", "PBEsol single points of the bicrystal and the perfect crystal, in our DFT code (32 atoms): 111 s on 8 vCPUs (AMD EPYC).", "PBEsol single point of the cleaved cell, in our DFT code (32 atoms): 81 s on 16 vCPUs (AMD EPYC).", "RPBE relaxation of the bulk, in our DFT code (2 atoms): 17 s on 16 vCPUs (AMD EPYC).", "RPBE single points of the bicrystal and the perfect crystal, in our DFT code (32 atoms): 100 s on 8 vCPUs (AMD EPYC).", "RPBE single point of the cleaved cell, in our DFT code (32 atoms): 88 s on 16 vCPUs (AMD EPYC)."]}